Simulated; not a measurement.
{"series": "Core levels after adsorption of the compounds MCl5 on Ir(111), with a quarter layer of O in fcc hollows (2×2)", "what_changes": "the central atom M", "about": "These values are gathered from the members' own records, and the series may have further members that aren't given here. A pair of members is compared in the methods that have both. The methods disagree on it if two put it in opposite orders, each by more than any stated margin, and it's otherwise too close to tell if one is within that margin. Signs are counted likewise. A percentage is null where the mean size is within the margin. Agreement between methods doesn't show that they're right.", "quantities": [{"quantity": "shift of the named atom's line from the free molecule's, in eV", "methods_and_checks": ["Plane-wave PAW DFT in VASP 6.6.1, as the difference of total energies with and without a core hole, corrected on a surface for the hole's periodic images. Each functional takes the same structure, which r²SCAN+rVV10 in our DFT code relaxed, mostly from a learned potential's proposal. Each element's binding energies are tied to one measured line, so the functionals' agreement on their size shows little, and it's their changes between members that test them. The runs have a frozen core, and on our test molecules r²SCAN's 2p shifts of Al, Si, P and S were on average 6 to 7% larger than all-electron PySCF's, by up to 0.6 eV, and some metals' were off by as large a share or more. A small shift whose initial- and final-state parts nearly cancel can be off by a larger one. A member with unlike atoms of an element gives the sort that its note names. Unless the quantity names an element, that atom can be of another element from one member to the next, as the one that binds comes first. Outside metals each face has its own zero, its vacuum level, so a change of binding energy between faces includes that of their potentials, and spectra wouldn't show it as it stands. Members can differ in their site and coverage, and their own records have the known errors."], "members": [{"member": "NbCl5", "note": "3d5/2 of Nb in NbCl5, bonded to 5 Cl, and to O of the surface; counted from free NbCl5's Nb bonded to 5 Cl; its own record has a doubt; its sort is unchecked against measurements", "r²SCAN": -3.54, "RPBE": -3.55, "PBEsol": -3.33}, {"member": "TaCl5", "note": "4f7/2 of Ta in TaCl5, bonded to 5 Cl, and to O of the surface; counted from free TaCl5's Ta bonded to 5 Cl; its sort is unchecked against measurements", "r²SCAN": -3.23, "RPBE": -3.26, "PBEsol": -3.07}], "agreement": {"margin": 0.1, "all methods": {"on_each_member's_sign": {"agree": 2, "disagree": 0}, "on_each_pair's_order": {"agree": 1, "disagree": 0}}, "RPBE against r²SCAN": {"on_each_member's_sign": {"agree": 2, "disagree": 0}, "on_each_pair's_order": {"agree": 1, "disagree": 0}, "mean_difference": -0.02, "mean_absolute_difference_as_percent_of_the_mean_size": 0.6, "mean_absolute_difference_in_changes_between_members_as_percent_of_their_mean_size": 6.5}, "PBEsol against r²SCAN": {"on_each_member's_sign": {"agree": 2, "disagree": 0}, "on_each_pair's_order": {"agree": 1, "disagree": 0}, "mean_difference": 0.185, "mean_absolute_difference_as_percent_of_the_mean_size": 5.5, "mean_absolute_difference_in_changes_between_members_as_percent_of_their_mean_size": 16.1}}}, {"quantity": "Cl 2p3/2 binding energy from the Fermi level, in eV", "methods_and_checks": ["Plane-wave PAW DFT in VASP 6.6.1, as the difference of total energies with and without a core hole, corrected on a surface for the hole's periodic images. Each functional takes the same structure, which r²SCAN+rVV10 in our DFT code relaxed, mostly from a learned potential's proposal. Each element's binding energies are tied to one measured line, so the functionals' agreement on their size shows little, and it's their changes between members that test them. The runs have a frozen core, and on our test molecules r²SCAN's 2p shifts of Al, Si, P and S were on average 6 to 7% larger than all-electron PySCF's, by up to 0.6 eV, and some metals' were off by as large a share or more. A small shift whose initial- and final-state parts nearly cancel can be off by a larger one. A member with unlike atoms of an element gives the sort that its note names. Unless the quantity names an element, that atom can be of another element from one member to the next, as the one that binds comes first. Outside metals each face has its own zero, its vacuum level, so a change of binding energy between faces includes that of their potentials, and spectra wouldn't show it as it stands. Members can differ in their site and coverage, and their own records have the known errors."], "members": [{"member": "NbCl5", "note": "2p3/2 of Cl in NbCl5, bonded to Nb, and to Ir of the surface; its own record has a doubt; its sort is unchecked against measurements", "r²SCAN": 197.74, "RPBE": 197.84, "PBEsol": 197.9}, {"member": "MoCl5", "note": "2p3/2 of Cl in MoCl5, bonded to Mo, and to Ir of the surface; its sort is unchecked against measurements", "r²SCAN": 197.63, "RPBE": 197.8, "PBEsol": 197.92}, {"member": "TaCl5", "note": "2p3/2 of Cl in TaCl5, bonded to Ta, and to Ir of the surface; its sort is unchecked against measurements", "r²SCAN": 197.85, "RPBE": 197.96, "PBEsol": 198.01}, {"member": "WCl5", "note": "2p3/2 of Cl in WCl5, bonded to W, and to Ir of the surface; its sort is unchecked against measurements", "r²SCAN": 198.23, "RPBE": 198.32, "PBEsol": 198.38}], "agreement": {"margin": 0.1, "all methods": {"on_each_member's_sign": {"agree": 4, "disagree": 0}, "on_each_pair's_order": {"agree": 4, "disagree": 0, "too_close_to_tell": 2}}, "RPBE against r²SCAN": {"on_each_member's_sign": {"agree": 4, "disagree": 0}, "on_each_pair's_order": {"agree": 5, "disagree": 0, "too_close_to_tell": 1}, "mean_difference": 0.118, "mean_absolute_difference_as_percent_of_the_mean_size": 0.1, "mean_absolute_difference_in_changes_between_members_as_percent_of_their_mean_size": 13.1}, "PBEsol against r²SCAN": {"on_each_member's_sign": {"agree": 4, "disagree": 0}, "on_each_pair's_order": {"agree": 4, "disagree": 0, "too_close_to_tell": 2}, "mean_difference": 0.19, "mean_absolute_difference_as_percent_of_the_mean_size": 0.1, "mean_absolute_difference_in_changes_between_members_as_percent_of_their_mean_size": 22.0}}}, {"quantity": "shift from the substrate's own line, of a surface atom that the species has changed, in eV", "methods_and_checks": ["Plane-wave PAW DFT in VASP 6.6.1, as the difference of total energies with and without a core hole, corrected on a surface for the hole's periodic images. Each functional takes the same structure, which r²SCAN+rVV10 in our DFT code relaxed, mostly from a learned potential's proposal. Each element's binding energies are tied to one measured line, so the functionals' agreement on their size shows little, and it's their changes between members that test them. The runs have a frozen core, and on our test molecules r²SCAN's 2p shifts of Al, Si, P and S were on average 6 to 7% larger than all-electron PySCF's, by up to 0.6 eV, and some metals' were off by as large a share or more. A small shift whose initial- and final-state parts nearly cancel can be off by a larger one. A member with unlike atoms of an element gives the sort that its note names. Unless the quantity names an element, that atom can be of another element from one member to the next, as the one that binds comes first. Outside metals each face has its own zero, its vacuum level, so a change of binding energy between faces includes that of their potentials, and spectra wouldn't show it as it stands. Members can differ in their site and coverage, and their own records have the known errors."], "members": [{"member": "NbCl5", "note": "4f7/2 of surface Ir bonded to 9 Ir, and to Cl of the species; its own record has a doubt; its sort is unchecked against measurements", "r²SCAN": -0.31, "RPBE": -0.3, "PBEsol": -0.29}, {"member": "MoCl5", "note": "4f7/2 of surface Ir bonded to 9 Ir, and to Cl of the species; its sort is unchecked against measurements", "r²SCAN": -0.31, "RPBE": -0.31, "PBEsol": -0.29}, {"member": "TaCl5", "note": "4f7/2 of surface Ir bonded to 9 Ir, and to Cl of the species; its sort is unchecked against measurements", "r²SCAN": -0.32, "RPBE": -0.31, "PBEsol": -0.29}, {"member": "WCl5", "note": "4f7/2 of surface Ir bonded to 9 Ir, and to Cl of the species; its sort is unchecked against measurements", "r²SCAN": -0.35, "RPBE": -0.34, "PBEsol": -0.33}], "agreement": {"margin": 0.1, "all methods": {"on_each_member's_sign": {"agree": 4, "disagree": 0}, "on_each_pair's_order": {"agree": 0, "disagree": 0, "too_close_to_tell": 6}}, "RPBE against r²SCAN": {"on_each_member's_sign": {"agree": 4, "disagree": 0}, "on_each_pair's_order": {"agree": 0, "disagree": 0, "too_close_to_tell": 6}, "mean_difference": 0.0075, "mean_absolute_difference_as_percent_of_the_mean_size": 2.3, "mean_absolute_difference_in_changes_between_members_as_percent_of_their_mean_size": null}, "PBEsol against r²SCAN": {"on_each_member's_sign": {"agree": 4, "disagree": 0}, "on_each_pair's_order": {"agree": 0, "disagree": 0, "too_close_to_tell": 6}, "mean_difference": 0.0225, "mean_absolute_difference_as_percent_of_the_mean_size": 7.0, "mean_absolute_difference_in_changes_between_members_as_percent_of_their_mean_size": null}}}]}